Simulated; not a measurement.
{"formula": "Mn6Fe7", "space_group": "R-3m", "property": "magnetic ground state among collinear orders", "method": {"name": "r²SCAN", "program": "dft", "known_error": "On metals of V to Ni other than oxides and halides in our tests, it told rightly whether a magnet has a net moment or is an antiferromagnet in 82 of 96, made strong magnets' net moments 14% too large on average, and gave moments to 13 of 22 that have no magnetic order. Its competing phases and elements may have used any of our builds. Put on one zero, their energies agreed within 0.13 meV per atom in nine of ten, but about one magnetic run in fifty ended in another state."}, "notes": ["The moments are spins alone, and a site's is that within a sphere whose radius is about 0.4 of its atom's shortest bond.", "A label such as Mn1 counts that element's sites, in the structure's order.", "r²SCAN puts the magnetic metals Cr, Fe and Co too low in energy beside many of their compounds, so one that has been made can seem unstable, most of all where that element is among its competing phases.", "Plain r²SCAN's moments in the antiferromagnetic metals that we tested were about right where the measured ones are large, but 1 to 2 μB too high where those are about 2 μB or less. Plain r²SCAN also gives moments, small or large, to many metals that have no magnetic order.", "r²SCAN's large moments on Mn made several metals' volumes over 5% too large in our tests."], "caution": "Some of these results are doubtful; see the notes after them.", "values": {"magnetic_order": "antiferromagnetic", "kind_of_order_is_decided_in_this_method": true, "net_moment_μB_per_formula_unit": 0.0, "site_moments_μB": {"Mn1": [3.8, -3.8], "Mn2": [3.6, -3.6], "Mn3": [3.49, -3.49], "Fe1": [2.67, -2.67], "Fe2": [2.41, -2.41]}, "list_of_orders": [{"order": "the ground state's order (spins opposed in none of the Fe1–Fe2 pairs at 2.41 Å, all of the Fe2–Mn3 pairs at 2.61 Å, all of the Mn3–Mn3 pairs at 2.63 Å, none of the Fe2–Mn1 pairs at 2.75 Å and all at 2.78 Å)", "energy_meV_per_magnetic_atom": -81}, {"order": "spins opposed in none of the Fe1–Fe2 pairs at 2.41 Å, all of the Fe2–Mn3 pairs at 2.61 Å, all of the Mn3–Mn3 pairs at 2.63 Å, all of the Fe2–Mn1 pairs at 2.75 Å and none at 2.78 Å", "energy_meV_per_magnetic_atom": -69}, {"order": "spins opposed in none of the Fe1–Fe2 pairs at 2.41 Å, half of the Fe2–Mn3 pairs at 2.61 Å, all of the Mn3–Mn3 pairs at 2.63 Å, half of the Fe2–Mn1 pairs at 2.75 Å and half at 2.78 Å", "energy_meV_per_magnetic_atom": -39}, {"order": "spins opposed in none of the Fe1–Fe2 pairs at 2.41 Å, all of the Fe2–Mn3 pairs at 2.61 Å, none of the Mn3–Mn3 pairs at 2.63 Å, none of the Fe2–Mn1 pairs at 2.75 Å and none at 2.78 Å", "energy_meV_per_magnetic_atom": 0}, {"order": "Fe opposed to Mn (spins opposed in none of the Fe1–Fe2 pairs at 2.41 Å, all of the Fe2–Mn3 pairs at 2.61 Å, none of the Mn3–Mn3 pairs at 2.63 Å, all of the Fe2–Mn1 pairs at 2.75 Å and all at 2.78 Å)", "energy_meV_per_magnetic_atom": 70}]}, "structure": {"cell": {"a": 4.737, "c": 25.777}, "sites": [["Mn", "6c", 0, 0, 0.1651], ["Mn", "6c", 0, 0, 0.3494], ["Mn", "6c", 0, 0, 0.4534], ["Fe", "3a", 0, 0, 0], ["Fe", "18h", 0.1646, 0.8354, 0.743]], "relaxed_in": "r²SCAN", "starting_structure": "a calculated one from the Alexandria database"}, "ground_state": {"method": "r²SCAN", "program": "dft", "energy_above_hull_meV_per_atom": 35}, "notes_on_the_results": {"notes": ["By their coarse meshes of k-points, the list's energies can be several meV off.", "Spins are parallel out to 2.34 Å, and opposed in all of the Mn3–Mn3 pairs at 2.40 Å and in none of the Fe1–Fe2 pairs at 2.41 Å.", "This is the lowest state found from 71 collinear starts. The list's distances and energies, per Mn or Fe atom, are from rougher runs with fewer k-points, on the structure relaxed from parallel spins. With the two compared states relaxed and with the full k-points, this state lies 93 meV per Mn or Fe atom below the state that parallel spins led to. Some spins of a parallel start turned over by themselves, so there is no relaxed parallel state to compare with. The list leaves out further states, from −35 up."]}}